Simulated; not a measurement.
{"formula": "KNaSmTaO5", "space_group": "P4/nmm", "property": "elastic stiffness", "method": {"name": "r²SCAN, from the stresses under strains of about 1% with the atoms relaxed, at 0 K", "program": "our DFT code", "known_error": "In our tests of r²SCAN on semiconductors and insulators without moments, the bulk modulus was typically 6% from the measured one (167 crystals), and the shear modulus 4%, mostly too high (57)."}, "notes": ["The constants are the independent ones, in Voigt's notation, with x along a and y in the plane of a and b.", "The first three moduli are a polycrystal's, as Hill's means of Reuss's and Voigt's bounds, and they give the sound speeds and the Debye temperature. The hydrostatic bulk modulus is a single crystal's, in the limit of zero pressure. The minimum conductivity is Cahill's estimate of what vibrations alone would carry in the same solid fully disordered, at high temperature, and isn't the crystal's.", "An elastically stable crystal can still have unstable vibrations.", "With 4f held in the core, any softening from those electrons' order or their response to a strain is left out. In our tests on 19 such crystals of trivalent lanthanides, eight of them elements, the bulk modulus was typically 4% from the measured one.", "The values leave out spin–orbit coupling.", "The remaining notes are on the crystal's structure and ground state.", "Sm is calculated as trivalent, with its 4f electrons held in the core, so their moment and levels are left out. Its PAW file is pslibrary's, regenerated with an added f projector that was set by agreement with VASP.", "Sm's empty 4f level may really lie below the conduction band, and narrow the gap.", "The gap in r²SCAN is usually too narrow, unless a real 4f level lies inside it.", "The ground state's values with spin–orbit coupling are our DFT code's without it, plus the changes that VASP finds in r²SCAN, since our DFT code can't add it with our PAW files that hold 4f electrons in the core."], "structure": {"origin_choice": 2, "cell": {"a": 5.691, "c": 8.226}, "sites": [["K", "2a", 0.75, 0.25, 0], ["Na", "2c", 0.25, 0.25, 0.2411], ["Sm", "2b", 0.75, 0.25, 0.5], ["Ta", "2c", 0.25, 0.25, 0.7407], ["O", "2c", 0.25, 0.25, 0.9649], ["O", "8j", 0.0187, 0.0187, 0.6693]], "relaxed_in": "r²SCAN", "starting_structure": "a calculated one from the Materials Project"}, "values": {"bulk_modulus_GPa": 86.2, "shear_modulus_GPa": 42.5, "young_modulus_GPa": 110, "poisson_ratio": 0.29, "elastically_stable": true, "elastic_constants_GPa": {"C11": 201, "C12": 39.8, "C13": 48.5, "C33": 119, "C44": 32.7, "C66": 33.2}, "density_g_per_cm3": 5.9, "hydrostatic_bulk_modulus_GPa": 84.1, "bulk_modulus_bounds_GPa": [84.1, 88.2], "shear_modulus_bounds_GPa": [39.8, 45.3], "universal_anisotropy_index": 0.74, "bulk_over_shear_modulus": 2.03, "young_moduli_along_x_y_z_GPa": [179, 179, 99.8], "linear_compressibilities_along_x_y_z_per_TPa": [2.96, 2.96, 5.97], "longitudinal_sound_speed_km_per_s": 4.92, "transverse_sound_speed_km_per_s": 2.69, "mean_sound_speed_km_per_s": 2.99, "debye_temperature_K": 363, "minimum_lattice_thermal_conductivity_W_per_m_K": 0.95}, "ground_state": {"method": "r²SCAN", "program": "our DFT code", "energy_above_hull_meV_per_atom": 0, "magnetic_order_without_4f_moments": "none"}, "run_times": {"this_property": ["Our DFT code, r²SCAN relaxation in a fixed cell for the elastic constants, 4 runs (18 atoms, 64 k-points): from 12 s (5 steps) to 22 s (6 steps) on 16 vCPUs (AMD EPYC), summing to 66 s.", "Our DFT code, r²SCAN relaxation in a fixed cell for the elastic constants (18 atoms, 64 k-points, 2 steps): 19 s on 4 vCPUs (AMD EPYC).", "Together these used 19 vCPU-minutes."]}}